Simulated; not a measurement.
{"formula": "YSc5Rh6", "space_group": "Cmmm", "property": "relaxed structure and formation energy", "method": {"name": "r²SCAN", "program": "dft", "known_error": "On alloys and other crystals with few anions or none in our tests, it missed measured formation enthalpies by 0.05 eV per atom and volumes by 1.5% on average. Its competing phases and elements may have used any of our builds. Put on one zero, their energies agreed within 0.13 meV per atom in nine of ten, but about one magnetic run in fifty ended in another state."}, "notes": ["A learned potential took the relaxation's first steps, and DFT finished it. No distortion of lower symmetry was looked for, except any that an order of spins or orbitals brings, so the crystal may be unstable against one.", "The hull is built from a list of measured and predicted phases of these elements, in the same method. Most of those were relaxed by a learned potential and then loosely by DFT, which in a few left the potential's cell as it was.", "In our tests the cohesive energies of 22 transition metals missed by 0.4 eV per atom on average, and a compound carries its elements' errors in proportion.", "The states at the Fermi level are averaged over about 0.1 eV.", "A label such as Sc1 counts that element's sites, in the structure's order.", "The formation energy is relative to hcp Y (ferromagnetic in r²SCAN, unlike the real metal; the moments lower that metal by about 40 meV per Y atom), hcp Sc (ferromagnetic in r²SCAN, unlike the real metal; the moments lower that metal by about 40 meV per Sc atom) and fcc Rh.", "Our list of phases has no other structure of this formula, so none was compared."], "values": {"formation_energy_eV_per_atom": -1.02, "energy_above_hull_meV_per_atom": 21, "cohesive_energy_eV_per_atom": 5.76, "band_gap_eV": 0.0, "states_at_fermi_level_per_eV_per_atom": 0.3, "unenhanced_sommerfeld_coefficient_mJ_per_K2_per_mol_of_atoms": 0.71, "density_g_per_cm3": 7.53, "volume_Å3_per_atom": 17.11, "magnetic_order": "none", "dimensions_of_bonding": 3, "is_polar": false, "nearest_neighbours_Å": {"Sc–Rh": 2.76, "Y–Rh": 2.85}, "neighbours": {"Y": "8 Rh (4 at 2.85 and 4 at 2.86 Å) and 6 Sc (2 at 3.25 and 4 at 3.27 Å)", "Sc1": "8 Rh (4 at 2.77 and 4 at 2.83 Å), 4 Sc at 3.25 Å and 2 Y at 3.25 Å", "Sc2": "8 Rh (2 at 2.76, 4 at 2.83 and 2 at 2.88 Å), 4 Sc (2 at 3.19 and 2 at 3.25 Å) and 2 Y at 3.27 Å", "Sc3": "8 Rh (2 at 2.76, 2 at 2.78 and 4 at 2.79 Å) and 6 Sc (2 at 3.24 and 4 at 3.25 Å)", "Rh1": "6 Sc (2 at 2.77, 2 at 2.78 and 2 at 2.88 Å), 2 Y at 2.85 Å and 5 Rh (1 at 3.13 and 4 at 3.28 Å)", "Rh2": "7 Sc (2 at 2.76, 2 at 2.79 and 3 at 2.83 Å), 1 Y at 2.86 Å and 6 Rh at 3.18 to 3.31 Å"}, "lowest_mixture_of_other_formulas": [{"formula": "ScRh", "space_group": "Pm-3m", "share_of_atoms": 0.833, "formation_energy_eV_per_atom": -1.075, "structure_is_from": "the Materials Project"}, {"formula": "YRh", "space_group": "Pm-3m", "share_of_atoms": 0.167, "formation_energy_eV_per_atom": -0.874, "structure_is_from": "the Materials Project"}], "energy_above_that_mixture_meV_per_atom": 21}, "structure": {"cell": {"a": 4.586, "b": 13.773, "c": 6.5}, "sites": [["Y", "2a", 0, 0, 0], ["Sc", "2d", 0, 0, 0.5], ["Sc", "4i", 0, 0.3307, 0], ["Sc", "4j", 0, 0.3331, 0.5], ["Rh", "4l", 0, 0.5, 0.2596], ["Rh", "8n", 0, 0.1698, 0.2544]], "relaxed_in": "r²SCAN", "before_relaxation": {"source": "a calculated one from the Alexandria database", "space_group": "Cmmm", "cell": {"a": 4.619, "b": 13.866, "c": 6.525}, "sites": [["Y", "2a", 0, 0, 0], ["Sc", "2d", 0, 0, 0.5], ["Sc", "4i", 0, 0.3308, 0], ["Sc", "4j", 0, 0.3331, 0.5], ["Rh", "4l", 0, 0.5, 0.2599], ["Rh", "8n", 0, 0.1699, 0.2544]]}}, "notes_on_the_results": {"notes": ["The relaxed crystal is itself among the listed phases, one from Alexandria.", "No lower state came from starting with parallel spins."]}, "run_times": {"relaxation_and_ground_state": ["The learned potential PET-MAD, first guess at the structure, which DFT may not use (12 atoms): 14 s on 4 vCPUs (AMD EPYC).", "r²SCAN single point, 5 runs (12 atoms): from 16 s (160 k-points, light settings) to 29 s (432 k-points) on 4 vCPUs (AMD EPYC), summing to 1.8 min.", "r²SCAN relaxation, 2 runs (12 atoms, 5 steps): 12 s (192 k-points) and 18 s (432 k-points) on 16 vCPUs (AMD EPYC).", "r²SCAN single point with band energies (12 atoms, 216 k-points, bands at 214 k-points): 11 s on 16 vCPUs (AMD EPYC).", "Together these used 19 vCPU-minutes."]}}